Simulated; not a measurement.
{"formula": "BiCuOS", "space_group": "C222_1", "property": "spontaneous polarisation and its reversal", "method": {"name": "the symmetry of the structure as r²SCAN relaxed it, within 0.03 Å", "program": "dft", "known_error": "A shallow polar well can be lost in this method, as that of SbSI, a real ferroelectric, was in our tests."}, "notes": ["The values leave out spin–orbit coupling.", "The remaining notes are on the crystal's structure and ground state.", "r²SCAN puts Cu's and Ag's filled d levels too high, so such a compound's gap is typically 0.6 to 1.1 eV too narrow, and can close.", "With spin–orbit coupling a gap in r²SCAN is usually too narrow, so it needn't be nearer the real one than the gap without."], "structure": {"cell": {"a": 5.57, "b": 19.814, "c": 5.564}, "sites": [["Bi", "8c", 0.2442, 0.1871, 0.4975], ["Cu", "4a", 0.2203, 0, 0], ["Cu", "4b", 0, 0.4225, 0.25], ["O", "4b", 0, 0.2505, 0.25], ["O", "4b", 0, 0.7499, 0.25], ["S", "8c", 0.2323, 0.1072, 0.0135]], "relaxed_in": "r²SCAN", "starting_structure": "a calculated one from the Open Quantum Materials Database"}, "values": {"spontaneous_polarisation_μC_per_cm2": 0}, "ground_state": {"method": "r²SCAN", "program": "dft", "energy_above_hull_meV_per_atom": 86, "magnetic_order": "none"}, "notes_on_the_results": {"notes": ["The polar starting structure relaxes into one that isn't polar, and so has nothing to reverse.", "The remaining notes are on the crystal's structure and ground state.", "The crystal's relaxation began in space group P2_1 with 16 atoms in the primitive cell, and ended within 0.03 Å of the higher symmetry of space group C222_1.", "The crystal lies 86 meV per atom above another structure of this formula, one from OQMD in space group P4/nmm."]}}